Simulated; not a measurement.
{"material": "amorphous Sb₃₄As₁₃Se₅₃", "nominal_atomic_percent": {"As": 13.0, "Sb": 34.0, "Se": 53.0}, "how_its_cells_were_made": "A learned potential (a NEP) cooled 6 melts of about 100 atoms (starting temperature 1200 K) at 0.7 K/ps, under 0.3 GPa, and another, PET-MAD, annealed them. VASP, in r²SCAN+rVV10 without spin, then relaxed each glass's atoms and volume at 0 K. The melts were cooled under a load, which was chosen to bring six trial glasses near their measured densities. So fast a quench leaves more disorder than a real glass has, and the composition may really crystallise or unmix.", "cells": 6, "density": {"method": "The volume that VASP's r²SCAN+rVV10 gave after the learned potential's quench.", "known_error": "It was about 4% under the measured density in 32 chalcogenide glasses and films.", "g_per_cm3": 5.14}, "thermal_conductivity": {"method": "Calculated by the harmonic theory of Allen and Feldman, in r²SCAN+rVV10 without spin, by our plane-wave PAW DFT code. That relaxed each cell's atoms again at its volume, to 0.003 eV/Å, and found its force constants by perturbation theory, at 300 eV and Γ. They were interpolated to 4×4×4 wavevectors, with the long-ranged forces of the Born charges. A mode's diffusivity sums its couplings to the others by the heat flux, and we gave that sum's delta function a Gaussian's standard deviation of 0.33 to 0.36 meV, which is four spacings of the lower half of the modes. The modes have Bose–Einstein statistics, and the structure is frozen at every temperature. Anharmonicity, the long free paths of sound waves, any electrons' heat and a film's interfaces are left out.", "known_error": "It usually reads low, and it failed its check on changes. For about 35 chalcogenide glasses and films at room temperature, it gave a median of about 0.75 of the measured value, and 0.6 to 1.15 for eight in ten. Most bulk selenides read about 0.7, as did Ge₂Sb₂Te₅, the best-measured film, while one laboratory's films and two Te-rich glasses mostly read high. It followed the changes among bulk Ge–Ga–Se glasses, but among like tellurides it did worse than assuming none. Other temperatures are unchecked, and many such glasses soften or crystallise below 600 K.", "numerical_tests": "In tests on about ten chalcogenide cells, another k-point moved the value at 300 K by up to 4%, and the recommended 500 eV by about 1% at most. Leaving out the Born charges' forces lowered it by 2 to 6%. VASP's force constants, with our own sum, gave 7% more in one cell. Twice the atoms moved GeSe₂'s by −1 ± 3%.", "at_300_k_w_per_m_k": 0.166, "its_standard_error_over_the_cells": 0.005, "by_cell_at_300_k_w_per_m_k": {"1": 0.174, "2": 0.181, "3": 0.169, "4": 0.15, "5": 0.169, "6": 0.156}, "thermal_diffusivity_at_300_k_mm2_per_s": 0.125, "by_temperature_w_per_m_k": {"100 K": 0.149, "150 K": 0.159, "200 K": 0.163, "250 K": 0.165, "300 K": 0.166, "400 K": 0.168, "500 K": 0.168, "600 K": 0.168}}, "minimum_thermal_conductivity": {"method": "Cahill and Pohl's formula, for comparison, with the speeds of sound from Voigt's averages of VASP's r²SCAN+rVV10 elastic constants. For those a learned potential proposed how the ions follow a strain.", "known_error": "It reads high. For about 35 chalcogenides, the value at 300 K was a median 1.3 times the measured one, and 1.1 to 2.1 for eight in ten. Such cells' Young's moduli average about 14% under the measured ones, so the speeds are probably a little low.", "longitudinal_and_transverse_speeds_km_per_s": [2.26, 1.22], "at_300_k_w_per_m_k": 0.27, "at_high_temperature_w_per_m_k": 0.27}, "thermodynamics": {"method": "Our harmonic sums over the same r²SCAN+rVV10 modes of our DFT code, at constant volume.", "known_error": "They weren't checked against measurements. They leave out anharmonicity, expansion, the glass transition and the configurational entropy.", "heat_capacity_j_per_g_k": {"100 K": 0.203, "150 K": 0.234, "200 K": 0.247, "250 K": 0.254, "300 K": 0.258, "400 K": 0.263, "500 K": 0.265, "600 K": 0.266}, "vibrational_entropy_at_300_k_j_per_k_and_mole_of_atoms": 44.4, "zero_point_energy_mev_per_atom": 22.6}, "vibrations": {"method": "Our sums over the same harmonic r²SCAN+rVV10 modes and Allen–Feldman diffusivities of our DFT code, with the cells pooled. A participation ratio is 1 where all atoms share a mode's energy equally.", "known_error": "They weren't checked against measurements. In four cells of various glasses, VASP's wavenumbers agreed within about 5 cm⁻¹ (root mean square). So small a cell describes the lowest band poorly, and overstates a localised mode's participation ratio.", "columns": ["per cent of the modes", "their mean diffusivity in mm²/s", "per cent of the conductivity at 300 K", "their mean participation ratio at Γ", "per cent of the infrared intensity at Γ, by the Born charges of every cell"], "by_wavenumber_per_cm": {"0 to 20": [2.7, 0.485, 11.0, 0.42, 0.4], "20 to 40": [9.8, 0.289, 23.4, 0.5, 2.6], "40 to 60": [12.4, 0.198, 20.2, 0.49, 3.7], "60 to 80": [12.7, 0.147, 15.3, 0.45, 5.7], "80 to 100": [11.4, 0.109, 10.1, 0.41, 7.4], "100 to 120": [7.6, 0.069, 4.3, 0.29, 8.2], "120 to 140": [3.4, 0.041, 1.1, 0.14, 4.8], "140 to 160": [3.3, 0.041, 1.1, 0.09, 11.9], "160 to 180": [6.3, 0.063, 3.1, 0.2, 20.3], "180 to 200": [10.1, 0.067, 5.2, 0.26, 18.7], "200 to 220": [11.0, 0.05, 4.2, 0.24, 9.4], "220 to 240": [5.7, 0.021, 0.9, 0.11, 4.6], "240 to 260": [3.0, 0.005, 0.1, 0.05, 1.9], "260 to 280": [0.6, 0.005, 0.0, 0.04, 0.5]}}, "dielectric_response": {"method": "Perturbation theory in r²SCAN+rVV10 by our DFT code, on one shifted k-point, with the ions' part from the harmonic modes at Γ. One soft mode can dominate that part in a cell, so these are medians over every cell.", "known_error": "These weren't checked against measurements, and defect levels in a quenched cell's gap can inflate them. In 99 chalcogenide cells the electronic constant was a median 6% above that of a method in VASP, and the static one 9%. In cells 1, 2, 3 and 5, the program warned that the k-points may be too few for this response.", "electronic_dielectric_constant": 11.2, "static_dielectric_constant": 23.7, "mean_born_charges_e": {"As": 0.51, "Sb": 2.9, "Se": -1.98}}, "run_times": ["r²SCAN+rVV10 relaxation, perturbation theory with a field and Allen–Feldman sums in our DFT code, 6 runs (98 to 102 atoms): 959 to 1,333 s each on 16 vCPUs (AMD EPYC)."]}